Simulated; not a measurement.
{"formula": "La3Au2Al4", "space_group": "C2/m", "property": "Mössbauer parameters", "of": {"nucleus": "197Au"}, "method": {"name": "r²SCAN", "program": "dft", "known_error": "Those of linear gold(I) were 11 to 38% too small, and those of square-planar gold(III) up to 1.9 mm/s off, most of all where the measured one is near zero."}, "notes": ["Spin–orbit coupling is left out, which can move the gradients at and beside Au. In our tests it moved some heavy elements' by next to nothing, and Bi's in Bi₂Se₃ by over half.", "Where the asymmetry is near 1, the signs and Vzz's axis say little.", "The line was fitted to shifts from −1.47 to +2.45 mm/s, so one outside that range may be further off."], "caution": "The crystal's structure or ground state is in some doubt; see the notes after the results.", "structure": {"cell": {"a": 11.84, "b": 4.41, "c": 9.068, "beta": 111.72}, "sites": [["La", "2a", 0, 0, 0], ["La", "4i", 0.3964, 0, 0.3224], ["Au", "4i", 0.3354, 0, 0.7005], ["Al", "4i", 0.1447, 0, 0.4276], ["Al", "4i", 0.2693, 0, 0.935]], "relaxed_in": "r²SCAN", "starting_structure": "a calculated one from the Alexandria database"}, "values": {"sites": {"Au": {"isomer_shift_mm_per_s": null, "quadrupole_splitting_mm_per_s": 1.01, "Vzz_1e21_V_per_m2": 8.31, "asymmetry": 0.98}}}, "ground_state": {"method": "r²SCAN", "program": "dft", "energy_above_hull_meV_per_atom": 62, "magnetic_order": "none"}, "notes_on_the_results": {"notes": ["The parameters are for atoms at rest. Velocities are for the γ ray of 77.3 keV. The splitting has the sign of eQVzz, for the ground level's tabulated quadrupole moment Q of +547 mb (Stone, IAEA, INDC(NDS)-0833, 2021).", "At Au the isomer shift comes out as +5.20 mm/s.", "At Au the asymmetry is so near 1 that the quadrupole splitting and Vzz have no sign.", "By Löwdin's projections in the DFT code, Au's d orbitals hold 9.53 electrons, and dxy + dx²−y² − (dxz + dyz)/2 − dz² is +0.02, with z along the axis of Vzz. These counts move charge from anions to cations, so they compare only between sites with like neighbours, and to about 0.03 electron. A positive imbalance makes Vzz more positive, but uneven p orbitals, which aren't counted, often outweigh it.", "The isomer shift is against a source in Pt, from the density at the nucleus by a straight line that is fitted to the measured shifts of 12 sites. It misses those by nearly a fifth of their range, so the shift isn't given as a value.", "The remaining notes are on the crystal's structure and ground state.", "The crystal's relaxation moved far from the starting structure.", "Started from a learned potential's guess instead, DFT relaxes the crystal into another form, with space group C2/m and 24.13 Å³ per atom, which is 35 meV per atom lower, and which the energy above the hull doesn't count."]}, "run_times": {"this_property": ["r²SCAN single point with electric field gradients (9 atoms, 1,920 k-points): 93 s on 16 vCPUs (Intel Xeon).", "r²SCAN single point with electric field gradients on a coarser k-mesh as a check (9 atoms, 945 k-points): 3.1 min on 4 vCPUs (Intel Xeon).", "r²SCAN single point (9 atoms, 480 k-points): 13 s on 16 vCPUs (AMD EPYC).", "Together these used 41 vCPU-minutes."]}}